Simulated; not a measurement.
{"formula": "Li2Be2O3", "space_group": "C2/c", "property": "electric field gradients and quadrupole couplings", "method": {"name": "r²SCAN", "program": "dft", "known_error": "In our tests on 74 crystals, 83 quadrupole couplings of various elements lay typically 10% from the measured ones, and within 25% four times in five, though small ones can be far off."}, "notes": ["The gradients are for atoms at rest. Vzz is the tensor's principal value of largest size. A coupling is the size of eQVzz/h, for the isotope's tabulated quadrupole moment Q (Stone, IAEA, INDC(NDS)-0833, 2021). A site's number counts its element's sites in the structure's order.", "The remaining notes are on the crystal's structure and ground state.", "The gap in r²SCAN is typically 20 to 30% too narrow, by our tests."], "caution": "Some of these results are doubtful; see the notes after them.", "values": {"sites": {"Li1": {"Vzz_1e21_V_per_m2": -0.093, "asymmetry": 0.23, "Vzz_axis": "at 39° to its shortest bond (to O)", "isotope": "7Li", "quadrupole_coupling_size_MHz": 0.09, "highest_NQR_line_MHz": 0.045}, "Li2": {"Vzz_1e21_V_per_m2": -0.06, "asymmetry": 0.14, "Vzz_axis": "at 47° to its shortest bond (to O)", "isotope": "7Li", "quadrupole_coupling_size_MHz": 0.058, "highest_NQR_line_MHz": 0.029}, "Li3": {"Vzz_1e21_V_per_m2": -0.143, "asymmetry": 0.83, "Vzz_axis": "at 25° to its shortest bond (to O)", "isotope": "7Li", "quadrupole_coupling_size_MHz": 0.138, "highest_NQR_line_MHz": 0.077}, "Be1": {"Vzz_1e21_V_per_m2": -0.28, "asymmetry": 0.94, "isotope": "9Be", "quadrupole_coupling_size_MHz": 0.363, "highest_NQR_line_MHz": 0.206}, "Be2": {"Vzz_1e21_V_per_m2": -0.162, "asymmetry": 0.98, "isotope": "9Be", "quadrupole_coupling_size_MHz": 0.207, "highest_NQR_line_MHz": 0.119}, "O1": {"Vzz_1e21_V_per_m2": -2.91, "asymmetry": 0.56, "isotope": "17O", "quadrupole_coupling_size_MHz": 1.8, "highest_NQR_line_MHz": 0.512}, "O2": {"Vzz_1e21_V_per_m2": -2.77, "asymmetry": 0.6, "isotope": "17O", "quadrupole_coupling_size_MHz": 1.72, "highest_NQR_line_MHz": 0.485}, "O3": {"Vzz_1e21_V_per_m2": -2.05, "asymmetry": 0.18, "isotope": "17O", "quadrupole_coupling_size_MHz": 1.27, "highest_NQR_line_MHz": 0.378}}}, "structure": {"cell": {"a": 10.525, "b": 9.002, "c": 4.77, "beta": 116.23}, "sites": [["Li", "4e", 0, 0.0758, 0.25], ["Li", "4e", 0, 0.7832, 0.25], ["Li", "8f", 0.0876, 0.4126, 0.6199], ["Be", "8f", 0.1809, 0.2366, 0.2586], ["Be", "8f", 0.209, 0.0752, 0.7959], ["O", "8f", 0.1227, 0.3851, 0.0564], ["O", "8f", 0.1459, 0.2173, 0.5574], ["O", "8f", 0.149, 0.0771, 0.0678]], "relaxed_in": "r²SCAN", "starting_structure": "a calculated one from the Alexandria database"}, "ground_state": {"method": "r²SCAN", "program": "dft", "energy_above_hull_meV_per_atom": 9, "magnetic_order": "none"}, "notes_on_the_results": {"notes": ["Where the asymmetry is near 1, Vzz's sign and axis say little."]}, "run_times": {"this_property": ["r²SCAN single point with electric field gradients (28 atoms, 180 k-points): 7 s on 16 vCPUs (Intel Xeon)."]}}